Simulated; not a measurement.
{"formula": "Tl3CdBr6", "space_group": "P2_1/c", "property": "plasma frequency and Fermi velocity", "method": {"name": "r²SCAN+rVV10", "program": "The DFT code and BoltzTraP2 26.3.1", "known_error": "In our tests on 28 metals, its plasma frequencies missed the measured ones by 13% in the median and were mostly too high, most of all in the magnets Fe and FeSn, at 1.7 and 2.6 times the measured."}, "notes": ["BoltzTraP2 interpolated the bands from 660 irreducible k-points. The sums over the Fermi surface are at 300 K, without spin–orbit coupling. The plasma frequency is Drude's, unscreened. All electrons are taken to have one mean free path λ, which isn't calculated. Correlations that make electrons heavier are left out."], "caution": "The crystal's structure or ground state is in some doubt; see the notes after the results.", "values": {"plasma_frequency_eV": 1.38, "rms_fermi_velocity_1e5_m_per_s": 2.52, "resistivity_times_mean_free_path_1e-16_ohm_m2": 67.5, "lowest_plasma_frequency_eV": 0.93, "highest_plasma_frequency_eV": 1.68, "resistivity_times_mean_free_path_along_best_axis_1e-16_ohm_m2": 44.2, "resistivity_times_mean_free_path_along_worst_axis_1e-16_ohm_m2": 137}, "structure": {"cell": {"a": 7.173, "b": 8.124, "c": 13.021, "beta": 123.07}, "sites": [["Tl", "2a", 0, 0, 0], ["Tl", "4e", 0.2039, 0.0998, 0.7509], ["Cd", "2d", 0.5, 0, 0.5], ["Br", "4e", 0.1301, 0.1746, 0.4535], ["Br", "4e", 0.2893, 0.6969, 0.4518], ["Br", "4e", 0.3671, 0.0174, 0.259]], "relaxed_in": "r²SCAN+rVV10", "starting_structure": "a calculated one from the Alexandria database"}, "ground_state": {"method": "r²SCAN+rVV10", "program": "dft", "energy_above_hull_meV_per_atom": 59, "magnetic_order": "none"}, "notes_on_the_results": {"notes": ["The plasma frequency is 1.68 eV along b, 1.44 at 10° from the normal to the ab plane and 0.93 at 10° from a, with a root mean square of 1.38. On their own k-mesh, these sums have 0.37 states per eV and atom at the Fermi level.", "The resistivity times λ is 44.2 × 10⁻¹⁶ Ω m² along b, 68.7 at 11° from the normal to the ab plane and 137 at 11° from a, with a harmonic mean of 67.5.", "The remaining notes are on the crystal's structure and ground state.", "In our runs, under 1% of the halogen-rich crystals that began from a measured structure were metals without moments. So the real crystal may distort, split its valences or take moments, and have a gap, though HSE06 seldom opened one in such a metal's own structure."]}, "run_times": {"this_property": ["r²SCAN+rVV10 single point with band energies, 7 runs (20 atoms, 72 k-points): from 25 s (bands at 40 k-points) to 3.0 min (bands at 320 k-points) on 16 vCPUs (Intel Xeon), summing to 8.9 min.", "BoltzTraP2, band interpolation and Boltzmann transport, 4 runs (20 atoms, 2 bands): from 1 s (40 irreducible k-points) to 4 s (660 irreducible k-points) on 4 vCPUs (AMD EPYC), summing to 9 s.", "Together these used 2.4 vCPU-hours."]}}